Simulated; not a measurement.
{"material": "amorphous As₂₇Se₇₃", "family": "selector and phase-change alloys", "design": {"base": "Se", "second": "As", "second_percent": 27, "third": null, "third_percent": 0, "fourth": null, "fourth_percent": 0}, "nominal_atomic_percent": {"As": 27.0, "Se": 73.0}, "method": "One cell of this glass, which learned potentials quenched from the melt and DFT then relaxed. One cell's values scatter about the glass's. The melts were cooled under a load, which was chosen to bring six trial glasses near their measured densities. So fast a quench leaves more disorder than a real glass has, and the composition may really crystallise or unmix. VASP then calculated the cells in r²SCAN+rVV10 at one k-point, without spin. A learned potential proposes how the ions follow a strain or a field, and directions in which it slides are pinned. That can leave one cell's modulus a fifth too high. The moduli are Voigt's averages, an upper bound. Neighbours are counted within 0.4 Å of the sum of their covalent radii but not across four-membered rings, and their means are over the atoms. The mean bond length averages each kind of bond's median. The formation energy is from the elements' crystals and molecules, with no correction. The electrons' responses are plain r²SCAN's. The spectrum is of independent electrons on a finer mesh, with the empty bands raised by HSE06's shift. Tauc's line is fitted where α is 100,000 to 400,000 per cm. The index is at 1550 nm, from that spectrum alone. The index leaves out the defects' absorption, below the Tauc gap or under 0.25 eV in r²SCAN. A nearly gapless cell's index can be a fifth from the others'.", "check_against_measurements": {"summary": "Against measurements on chalcogenide films and glasses, this method's mean error, and its root-mean-square error in a change, were: density 3% low and 4% (32 cases, and 1 with no value); Young's modulus 14% low and 20% (32 cases); index 7% high and 11% (18 cases); dielectric constant κ 4% high and 24% (8 cases, and 2 with no value); Tauc gap 22% low and 29% (27 cases). Over amorphous materials of all sorts, they were 1% high and 2% for 50 bond lengths, and 1% high and 13% for 53 coordination numbers. Between like materials the Tauc gap did no better than predicting no change. There were too few cases to judge dielectric constant κ. No formation energy or thermal conductivity was compared.", "properties": {"density": {"bar": "met", "least_change_taken_as_resolved": "10%"}, "Young's modulus": {"bar": "missed, with an error in a change of 20%, against a bar of 13% and 44% for predicting no change", "least_change_taken_as_resolved": "22%"}, "refractive index": {"bar": "missed, with an error in a change of 11%, against a bar of 3.5% and 22% for predicting no change", "least_change_taken_as_resolved": "13%"}, "mean bond length": {"bar": "missed, with an error in a change of 2.7% among films, against a bar of 2% and 22% for predicting no change", "least_change_taken_as_resolved": "4%"}, "mean coordination number": {"bar": "missed, with an error in a change of 13% (15% among films), against a bar of 10% and 69% for predicting no change", "least_change_taken_as_resolved": "17%"}}, "failed": {"Tauc gap, between like materials": "an error in a change of 29%, against a bar of 9% and 24% for predicting no change"}}, "atoms_in_the_cell": {"As": 28, "Se": 75}, "density_g_per_cm3": 4.318, "youngs_modulus_gpa": 11.751, "mean_coordination": 2.272, "mean_bond_length_angstrom": 2.406, "formation_energy_ev_per_atom": 0.005, "bulk_modulus_gpa": 10.367, "shear_modulus_gpa": 4.481, "failures": [], "structure_from_the_learned_potential": {"cubic_cell_side_angstrom": 14.405, "positions_angstrom": {"As": [[5.026, 12.776, 10.107], [3.701, 13.811, 0.764], [2.442, 1.75, 12.46], [8.076, 5.438, 12.603], [9.236, 9.431, 0.188], [6.55, 1.614, 9.139], [2.359, 9.541, 13.818], [11.879, 9.277, 6.073], [5.315, 4.501, 2.57], [7.56, 12.867, 0.841], [12.689, 3.296, 8.179], [0.217, 2.787, 3.445], [8.189, 10.116, 10.83], [9.948, 7.681, 3.531], [9.56, 12.214, 11.484], [0.925, 9.127, 3.047], [13.356, 3.78, 11.41], [8.538, 14.224, 3.568], [11.588, 0.152, 9.595], [14.226, 13.331, 5.542], [13.409, 6.818, 14.218], [11.098, 2.107, 3.61], [0.693, 9.548, 7.261], [4.178, 7.875, 1.868], [5.727, 13.856, 6.143], [0.774, 12.296, 0.816], [13.721, 14.083, 12.383], [10.567, 12.549, 6.428]], "Se": [[1.906, 7.626, 6.417], [8.489, 9.578, 3.925], [3.671, 10.802, 6.893], [9.826, 8.515, 10.172], [10.597, 2.11, 8.65], [7.3, 5.723, 3.173], [3.277, 9.695, 3.116], [9.445, 3.001, 2.063], [10.653, 7.215, 5.784], [11.007, 11.998, 4.065], [8.044, 0.48, 13.976], [10.021, 1.426, 0.376], [0.224, 10.592, 4.664], [0.195, 1.699, 13.383], [11.734, 11.336, 11.046], [0.799, 3.998, 1.471], [12.934, 4.053, 0.904], [6.42, 12.62, 8.137], [5.927, 3.114, 5.526], [2.375, 3.317, 4.351], [9.407, 13.482, 9.357], [9.088, 3.679, 11.285], [5.224, 5.249, 0.292], [4.145, 9.323, 12.204], [1.509, 11.583, 10.185], [6.747, 1.438, 3.037], [3.846, 1.704, 0.007], [13.018, 13.083, 0.028], [9.643, 1.138, 5.261], [0.966, 5.097, 11.212], [2.857, 1.242, 5.34], [4.675, 4.228, 7.261], [11.786, 8.872, 2.609], [3.653, 6.042, 3.36], [13.034, 8.494, 8.021], [2.034, 9.443, 9.417], [6.504, 9.313, 8.183], [9.814, 5.69, 14.269], [5.282, 9.273, 6.141], [12.876, 12.258, 7.213], [0.427, 9.234, 12.402], [14.069, 2.102, 9.767], [7.767, 4.488, 5.192], [1.581, 14.016, 2.246], [13.305, 9.272, 14.236], [2.823, 13.239, 9.149], [6.498, 7.079, 8.832], [2.194, 12.806, 13.336], [3.855, 12.511, 5.333], [12.712, 13.552, 3.655], [11.473, 6.352, 12.725], [7.232, 3.849, 9.843], [11.387, 9.117, 11.861], [1.501, 1.505, 7.27], [5.705, 0.493, 11.095], [7.481, 12.634, 5.014], [12.509, 5.236, 9.621], [4.306, 2.449, 8.731], [2.346, 7.328, 0.367], [2.524, 4.187, 12.724], [4.233, 6.983, 11.842], [13.836, 1.262, 6.18], [13.612, 4.523, 4.862], [9.866, 10.342, 6.991], [7.469, 9.248, 12.937], [11.495, 0.606, 11.995], [4.278, 6.699, 9.543], [12.477, 6.405, 1.943], [6.828, 3.782, 13.801], [7.407, 9.388, 1.838], [11.272, 4.062, 4.974], [0.631, 7.157, 4.54], [4.774, 0.225, 3.153], [5.798, 12.378, 13.823], [9.686, 11.77, 0.147]]}}, "structure_relaxed_by_dft": {"cubic_cell_side_angstrom": 14.556, "positions_angstrom": {"As": [[5.115, 12.762, 10.04], [3.923, 14.129, 0.926], [2.712, 1.918, 12.756], [8.053, 5.544, 12.956], [9.874, 9.387, 0.572], [6.677, 1.601, 9.396], [2.407, 9.899, 13.869], [11.859, 9.39, 6.07], [5.381, 4.731, 2.846], [8.063, 12.68, 1.011], [12.805, 3.593, 8.345], [0.241, 2.756, 3.421], [8.094, 10.714, 10.74], [9.796, 7.567, 3.635], [9.753, 12.52, 11.521], [0.753, 9.468, 3.156], [13.787, 4.042, 11.547], [8.636, 14.438, 3.643], [11.655, 0.465, 9.782], [14.334, 13.561, 6.047], [13.416, 6.986, 14.144], [11.166, 2.1, 3.653], [0.761, 9.239, 7.107], [4.053, 8.002, 1.883], [5.772, 13.819, 6.184], [1.036, 12.38, 0.376], [14.003, 14.361, 12.356], [10.638, 12.723, 6.559]], "Se": [[1.654, 7.348, 5.945], [8.402, 9.489, 4.045], [3.868, 10.599, 6.96], [9.396, 8.753, 10.471], [10.677, 2.466, 8.901], [6.832, 6.176, 4.196], [3.151, 9.76, 3.205], [9.445, 2.959, 2.161], [10.832, 7.229, 5.77], [11.311, 12.134, 4.276], [8.206, 0.188, 14.248], [10.007, 1.538, 0.323], [0.301, 10.649, 5.171], [0.324, 1.864, 13.31], [11.753, 11.44, 10.723], [0.77, 4.001, 1.454], [13.062, 4.057, 0.865], [6.607, 12.657, 8.138], [5.825, 2.999, 5.74], [2.421, 3.178, 4.32], [9.457, 13.953, 9.582], [9.11, 4.065, 11.357], [5.373, 5.29, 0.517], [3.902, 9.656, 11.682], [1.594, 11.822, 10.066], [6.766, 1.393, 3.037], [3.797, 1.917, 0.362], [13.399, 13.299, 14.417], [9.72, 1.198, 5.37], [1.374, 5.106, 11.214], [2.738, 1.163, 5.488], [4.472, 3.987, 7.425], [11.418, 9.054, 2.434], [3.382, 6.024, 3.117], [13.138, 8.62, 7.951], [2.285, 9.637, 9.729], [6.921, 8.802, 7.691], [9.915, 5.832, 14.473], [5.18, 8.829, 6.106], [12.894, 12.424, 7.532], [0.359, 9.672, 12.591], [14.157, 2.291, 9.884], [7.701, 4.386, 5.506], [1.889, 13.781, 2.182], [13.4, 9.409, 14.398], [3.024, 13.353, 8.95], [6.675, 6.731, 8.774], [2.413, 13.182, 13.202], [4.048, 12.28, 5.368], [12.997, 13.706, 3.982], [11.414, 6.481, 12.752], [6.912, 3.732, 10.464], [11.342, 9.373, 11.757], [1.428, 1.668, 7.393], [5.835, 0.206, 11.201], [7.586, 12.754, 4.966], [12.927, 5.533, 9.775], [4.376, 2.292, 9.066], [2.338, 7.671, 0.19], [2.731, 4.36, 12.988], [4.349, 7.312, 11.823], [13.856, 1.341, 6.404], [13.825, 4.405, 4.967], [9.941, 10.471, 7.084], [7.337, 10.027, 12.959], [11.729, 0.702, 12.224], [4.48, 6.642, 9.592], [12.523, 6.263, 1.682], [7.02, 3.823, 14.271], [7.745, 9.228, 1.812], [11.45, 4.227, 4.753], [0.275, 7.263, 4.055], [4.771, 0.185, 3.286], [6.346, 11.911, 13.901], [10.143, 11.797, 0.283]]}}, "run_times": ["melt and quench on a learned NEP in LAMMPS, and an anneal on PET-MAD-S 1.6, 6 runs (97 to 103 atoms): 1,077 to 1,174 s each on 4 vCPUs (AMD EPYC).", "r²SCAN+rVV10 relaxation in VASP, 6 runs (97 to 103 atoms): 555 to 2,045 s each on 16 vCPUs (AMD EPYC).", "r²SCAN response to a field in VASP, 2 runs (97 atoms): 2,065 to 2,192 s each on 16 vCPUs (AMD EPYC).", "r²SCAN+rVV10 force constants in VASP, 2 runs (97 atoms): 544 to 686 s each on 16 vCPUs (AMD EPYC).", "r²SCAN+rVV10 elastic constants in VASP, 6 runs (97 to 103 atoms): 584 to 1,837 s each on 16 vCPUs (AMD EPYC, Intel Xeon).", "HSE06 levels in VASP, 4 runs (97 to 103 atoms): 159 to 267 s each on 16 vCPUs (AMD EPYC).", "r²SCAN optical spectrum in VASP, 4 runs (97 to 103 atoms): 513 to 1,028 s each on 16 vCPUs (AMD EPYC).", "r²SCAN response to a field in VASP, with no result, 2 runs: 96 to 119 s each on 16 vCPUs (AMD EPYC)."]}